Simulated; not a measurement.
{"formula": "Ba2SmInTe5", "space_group": "Cmc2_1", "property": "relaxed structure and ground state", "method": {"name": "SCAN", "program": "VASP 6.6.1", "in_general": "The crystal is relaxed with density functional theory in VASP, a plane-wave PAW code, using SCAN, a meta-GGA functional, with spin. DFT starts from a learned potential's guess (PET-MAD or PET-OMat) where that lies near the starting structure, and from the starting structure too where the guess goes far. A few collinear magnetic orders are tried wherever a moment survives, and the relaxation keeps the starting symmetry unless such an order lowers it. All this is at 0 K, for perfectly ordered crystals, without zero-point energy, spin–orbit coupling, a Hubbard U or long-range dispersion forces. VASP gives the energies, forces and stresses, and our own optimiser moves the atoms and the cell, with the stress corrected for the finite cutoff.", "caveats": ["Sm's empty 4f level may really lie below the conduction band, and narrow the gap.", "Holding 4f in the core can leave false steps in formation energy against La and Lu, which keep it in the valence. We haven't measured them in SCAN. A frozen 4f shell overstates the lanthanides' contraction. In our r²SCAN tests against measured cells, insulators' volumes were typically 2% too large with Pr or Nd and 1 to 2% too small with Dy to Tm, against 0.5% too large with Y, La or Lu.", "Spin–orbit coupling, which is left out, may narrow this gap. In our tests on 257 tellurides, pooled over methods from PBE and r²SCAN to hybrids and G₀W₀, it took 0.2 eV off the gap in the median, and up to 0.6.", "Our PAW files hold the 4f electrons of Sm in the core, as those of a trivalent ion, so its 4f moments and levels are left out unless a method treats that shell by name."]}, "notes": ["Sm is calculated as trivalent, with its 4f electrons held in the core, so their moment and levels are left out.", "Holding 4f in the core can leave false steps in formation energy against La and Lu, which keep it in the valence. We haven't measured them in SCAN. A frozen 4f shell overstates the lanthanides' contraction. In our r²SCAN tests against measured cells, insulators' volumes were typically 2% too large with Pr or Nd and 1 to 2% too small with Dy to Tm, against 0.5% too large with Y, La or Lu. Sm's empty 4f level may really lie below the conduction band, and narrow the gap."], "values": {"volume_Å3_per_atom": 37.33, "density_g_per_cm3": 5.82, "formation_energy_eV_per_atom": -1.493, "band_gap_eV": 0.93, "least_direct_gap_eV": 0.93, "magnetic_order_without_4f_moments": "none"}, "structure": {"cell": {"a": 4.587, "b": 20.53, "c": 14.269}, "sites": [["Ba", "4a", 0, 0.1189, 0], ["Ba", "4a", 0, 0.1288, 0.3653], ["Sm", "4a", 0, 0.2088, 0.6637], ["In", "4a", 0, 0.4428, 0.2482], ["Te", "4a", 0, 0.0479, 0.6318], ["Te", "4a", 0, 0.2923, 0.0178], ["Te", "4a", 0, 0.3111, 0.319], ["Te", "4a", 0, 0.3562, 0.6805], ["Te", "4a", 0, 0.4965, 0.9192]], "relaxed_in": "SCAN", "starting_structure": "a measured one from the Crystallography Open Database", "before_relaxation": {"space_group": "Cmc2_1", "cell": {"a": 4.535, "b": 20.151, "c": 14.086}, "sites": [["Ba", "4a", 0, 0.1184, 0], ["Ba", "4a", 0, 0.1293, 0.3657], ["Sm", "4a", 0, 0.2089, 0.6646], ["In", "4a", 0, 0.444, 0.2475], ["Te", "4a", 0, 0.0476, 0.631], ["Te", "4a", 0, 0.2924, 0.0178], ["Te", "4a", 0, 0.3107, 0.3205], ["Te", "4a", 0, 0.3584, 0.6809], ["Te", "4a", 0, 0.496, 0.9199]]}}, "measured": ["Measured at 153 K: a = 4.535 Å, b = 20.151 Å and c = 14.086 Å (Yin et al., Inorganic Chemistry, 2012; COD 4330902). The relaxed volume is 4.4% larger. In the measured cell, the relaxed fractional coordinates put every atom within 0.05 Å of its measured place."], "notes_on_the_results": {"notes": ["Relaxed Ba₂SmInTe₅: space group Cmc2_1, 18 atoms in the primitive cell, 37.33 Å³ per atom, 5.82 g/cm³", "Neighbours: Ba1 and Ba2 have 8 Te at 3.49 to 4.15 Å [more Te from 4.93 Å]. Sm has 6 Te at 3.03 to 3.33 Å [SmTe₆ octahedron, angles 84 to 96°]. In has 4 Te (1 at 2.74, 2 at 2.84 and 1 at 2.89 Å) [InTe₄, with angles of 97, 106, 108 and 119°]. Te1 has 2 In at 2.84 Å (108° apart), 1 Sm at 3.33 Å and 2 Ba at 3.91 and 4.15 Å. Te2 has 2 Sm at 3.10 Å (96° apart) and 3 Ba (2 at 3.55 and 1 at 3.57 Å). Te3 has 1 In at 2.89 Å, 2 Sm at 3.22 Å and 3 Ba (2 at 3.74 and 1 at 3.80 Å). Te4 has 1 Sm at 3.03 Å and 4 Ba (2 at 3.49 and 2 at 3.51 Å). Te5 has 1 In at 2.74 Å and 4 Ba (2 at 3.53 and 2 at 3.59 Å).", "Formation energy: −1.493 eV per atom, from bcc Ba (space group Im-3m), rhombohedral Sm (space group R-3m), tetragonal In (space group I4/mmm) and trigonal Te (space group P3_121).", "Magnetism: no moments survive from a start with parallel spins. Sm's 4f moment is left out, since its 4f electrons are held in the core.", "Band gap (SCAN): 0.93 eV, direct, at Γ. Spin–orbit coupling, which is left out, may narrow this gap. In our tests on 257 tellurides, pooled over methods from PBE and r²SCAN to hybrids and G₀W₀, it took 0.2 eV off the gap in the median, and up to 0.6."]}, "run_times": {"this_calculation": ["The learned potential PET-OMat, first guess at the structure, which DFT may not use (18 atoms): 9 s on 4 vCPUs (AMD EPYC).", "VASP, SCAN single point (18 atoms, 10 k-points, spin-polarised, light settings): 14 min on 4 vCPUs (Intel Xeon).", "VASP, SCAN single point (18 atoms, 80 k-points): 5.8 min on 16 vCPUs (AMD EPYC).", "The learned potential PET-OMat, finite-difference Hessian to precondition DFT's relaxation, 2 runs (18 atoms): 12 to 14 s each on 4 vCPUs (AMD EPYC).", "VASP, SCAN relaxation, 2 runs (18 atoms): 15 min (40 k-points, 3 steps) and 17 min (20 k-points, 7 steps) on 16 vCPUs (AMD EPYC).", "VASP, SCAN single point with band energies (18 atoms, 40 k-points, bands at 82 k-points): 30 min on 16 vCPUs (AMD EPYC).", "Together these used 19 vCPU-hours."]}}